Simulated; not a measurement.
{"step": "CH3CH2I* → CH2CH2I* + H*", "covered_by": "PF3*, 3 in the cell, or 2.9 a nm²", "face": "Ru(0001)", "about": "Part of a network of reactions for the thermal atomic layer deposition of Ru on itself. The slab was cut from the crystal at rev-vdW-DF2's lattice (a = 2.711, c = 4.276 Å), and is 6.4 Å thick, with its lowest 50% of atoms held. In rev-vdW-DF2's tests of this slab with Cl, CO and an adatom, a finer k-mesh than the energies' moved an energy of adsorption by up to 0.01 eV (0.5%), a wider cell (where the site was the same) by 0.01 eV (0.6%), and more held layers by 0.07 eV (3.3%), where the percentages are of those energies' mean size.", "method": "Plane-wave PAW DFT in our DFT code. rev-vdW-DF2 made the structures and vibrations, from starts that learned potentials proposed, and r²SCAN+rVV10, optB88-vdW and RPBE are single points on those structures. optB88-vdW is close kin to rev-vdW-DF2, so their agreement shows little. RPBE has no dispersion, so it binds large fragments too weakly, to the slab and to each other. A star marks what is adsorbed. Energies are electronic, with no zero-point energy unless they say so. PET-MAD ran with D3 dispersion. The slab is Ru64, with its lowest 32 atoms held, in a cell of 1.02 nm² by 25 Å, with a dipole correction. Its k-mesh is 2×2 shifted for structures and 3×3 shifted for energies, which are extrapolated from a Gaussian smearing of 0.2 eV. Each energy had a search for lower electronic states. rev-vdW-DF2's also tested for a magnet, and the other methods have spin only where it found one. In a bond or a structure the slab's atoms are marked (s) and the layer's (l), and z is from the slab's highest atom under the layer alone. Atoms count as bonded within 1.22 times the sum of their covalent radii plus 0.1 Å, and hollows of different stacking aren't told apart. Wavenumbers are with the slab held still, so by the reduced mass the stretch of a bond to one of its atoms is too low, by up to about half where that atom is much the lighter. The layer is held still too, so the stretch of a heavy atom's bond to one of its light atoms can be several times too low. The layer's copies are spectators, and whatever the equation names is added to them. Every structure has that same count, which stay whole on the slab but are arranged anew, and its energy is taken against the layer alone, as its own search arranged it, which needn't be the lowest way. What is added can squeeze the spectators into the rest of a small cell, which can cost more than on a wide face at this coverage. Only a metal atom that is added, bare or in a complex, may bond to spectators, and not if one of its ligands is their like. Any other bond to one counts as another species, and so as another step. Whether such a layer would form, or last at a process's temperature, isn't tested here. Each reactant and product is at its lowest found, in a cell of its own with the whole layer.", "the_layer_alone_in_rev-vdW-DF2": {"copies_by_their_bonds": {"P to 1 Ru": 3}}, "search": "The learned potential PET-MAD began 18 scans and 40 guesses with the bonds half made, tried tops in 112 further arrangements of the spectators, and refined the lowest. DFT tried 3 of its lowest paths, and a lower one may exist. Moves between sites, of the spectators too, are taken to be faster than the step.", "known_errors": ["Against 15 barriers of small molecules on Ru, Rh, Ir and NiAl, derived from measurements (three are those of functionals that match molecular beams, one of them RPBE), the mean absolute error was 0.41 eV (46% of the mean size) in rev-vdW-DF2, 0.50 (55%) in r²SCAN+rVV10, 0.35 (39%) in optB88-vdW and 0.16 (18%) in RPBE. On average rev-vdW-DF2 put the 7 from the gas 0.56 eV (77%) too low, the 5 splittings on the surface 0.29 eV (31%) too low and the 3 recombinations 0.28 eV (22%) too high. In rev-vdW-DF2, 29 differences between them of over 0.2 eV (0.87 on average) were 58% off, and 86% had the right sign. So rev-vdW-DF2 missed our pass mark (0.2 eV and 25%, with differences under 50% off and 85% right in sign). RPBE met it. Trends between faces are barely tested. No measured case had a halogen, a precursor or a large ligand, or was on Mo or a silicide.", "That check is of clean faces. Among spectators only two values were checked, water's binding among O on Ru and CO's barrier to burning among O on Rh (with 0.44 of a layer, against the measured 0.5), and the mean absolute error was 0.18 eV (20% of the mean size) in rev-vdW-DF2, 0.33 (37%) in r²SCAN+rVV10, 0.18 (21%) in optB88-vdW and 0.27 (30%) in RPBE. These are too few for a pass.", "A lower arrangement may exist. A fragment that is no step's reactant has seldom had such a start.", "Of 161 random states and tops on covered faces, a search twice as long from another seed found one lower by over 0.1 eV for 29 (18%), by 1.12 eV at most, and only a higher one for 25. It found one for 1 of the 2 that had none.", "In 14 random cases with no spin in the narrower cells, VASP's r²SCAN+rVV10 gave the saddles' heights over their two ends within 0.008 eV of this program's on average (1.0% of their mean size), and 0.04 eV at worst."], "outcome": "The top is a saddle that was converged on DFT's forces, with a negative curvature along its mode. DFT relaxations from its two sides gave the structures before and after it. Those could stop at 0.05 eV/Å, so either may be a shelf and no true minimum.", "top_above_the_reactants_eV": {"covered": {"r²SCAN+rVV10": 0.87, "optB88-vdW": 1.04, "RPBE": 1.32}, "clean": {"rev-vdW-DF2": 0.1, "r²SCAN+rVV10": 0.13, "optB88-vdW": 0.11, "RPBE": 0.17}}, "top_above_the_free_molecule_eV": {"covered": {"r²SCAN+rVV10": -0.85, "optB88-vdW": -0.55, "RPBE": 0.96, "signs": "differ, but only by RPBE's"}, "clean": {"rev-vdW-DF2": -1.33, "r²SCAN+rVV10": -1.51, "optB88-vdW": -1.28, "RPBE": -0.28}}, "top_above_the_products_eV": {"covered": {"r²SCAN+rVV10": 1.1, "optB88-vdW": 0.95, "RPBE": 0.75}}, "reaction_energy_eV": {"covered": {"rev-vdW-DF2": -0.09, "r²SCAN+rVV10": -0.23, "optB88-vdW": 0.09, "RPBE": 0.57, "range": "0.80 eV, 327% of their mean size (0.32 eV without RPBE)", "signs": "differ"}}, "rise_of_the_top_from_the_clean_face_eV": {"optB88-vdW": 0.73, "RPBE": 1.24, "signs": "agree"}, "rates": {"about": "By transition-state theory, at kT/h over the highest in free energy of the top and the two sides, with no tunnelling, diffusion or count of equivalent paths. Where two fragments meet, a constant is per site, and is to be multiplied by both coverages. The adsorbate's atoms vibrate harmonically on a rigid slab, with imaginary modes and those under 50 cm⁻¹ raised to that, which understates the entropy of what is loosely bound. They leave out the layer's own vibrations and the entropy of its arrangements.", "°C": [200, 300, 400], "forward": {"rev-vdW-DF2_zero_point_change_to_the_top_eV": -0.17, "rev-vdW-DF2_prefactor_over_the_top_at_300_°C_per_s": "7.2e+11", "log10_rate_constant_per_s": {"rev-vdW-DF2": [4.1, 5.5, 6.5], "r²SCAN+rVV10": [4.4, 5.7, 6.7], "optB88-vdW": [2.5, 4.2, 5.4], "RPBE": [-0.4, 1.8, 3.3], "range": [4.8, 3.9, 3.4], "range_without_RPBE": [1.9, 1.5, 1.3]}}, "backward": {"rev-vdW-DF2_zero_point_change_to_the_top_eV": 0.01, "rev-vdW-DF2_prefactor_over_the_top_at_300_°C_per_s": "2.1e+13", "log10_rate_constant_per_s": {"rev-vdW-DF2": [2.7, 4.6, 6.0], "r²SCAN+rVV10": [1.5, 3.6, 5.1], "optB88-vdW": [3.1, 4.9, 6.2], "RPBE": [5.2, 6.7, 7.7], "range": [3.7, 3.1, 2.6], "range_without_RPBE": [1.6, 1.3, 1.1]}}, "from_the_gas": {"about": "Of an ideal gas that is trapped at every collision, and then either leaves or takes this step, on 15 sites a nm². It assumes a free way to where the path begins, which may be a ready hole in the layer, so the real chance may be orders of magnitude lower.", "collisions_per_site_and_s_at_10_Pa": [6500.0, 5900.0, 5400.0], "log10_chance_per_collision_if_the_way_in_is_free": {"rev-vdW-DF2": [0.0, 0.0, 0.0], "r²SCAN+rVV10": [0.0, 0.0, 0.0], "optB88-vdW": [0.0, 0.0, -0.1], "RPBE": [-13.5, -11.8, -10.6], "range": [13.5, 11.8, 10.6], "range_without_RPBE": [0.0, 0.0, 0.1]}}}, "in_rev-vdW-DF2": {"apart": {"CH3CH2I*": "I to 3 Ru", "CH2CH2I*": "C to 2 Ru; H to 1 Ru; I to 3 Ru", "H*": "H to 3 Ru"}, "along_the_path": {"before": {"eV_against_the_top_on_the_structures_mesh": -0.85, "parting_C1–H2_Å": 1.1, "bonded": "I to 2 Ru"}, "top": {"eV_against_the_top_on_the_structures_mesh": 0.0, "parting_C1–H2_Å": 1.54, "bonded": "C to 1 Ru; H to 1 Ru; I to 3 Ru"}, "after": {"eV_against_the_top_on_the_structures_mesh": -0.82, "parting_C1–H2_Å": 2.73, "bonded": "C to 2 Ru; H to 3 Ru; H to 1 Ru; I to 2 Ru"}}, "at_the_top": {"bonds_to_the_slab_Å": {"C1–Ru(s)": [2.35], "H2–Ru(s)": [1.72], "I8–Ru(s)": [2.68, 2.71, 3.14]}, "own_bonds_Å": {"C1–H3": 1.1, "C1–H4": 1.1, "C1–C5": 1.49, "C5–H6": 1.1, "C5–H7": 1.1, "C5–I8": 2.26}, "bader_charge_e": 0.08, "bader_charges_e": {"C1": -0.16, "H2": -0.04, "H3": 0.07, "H4": 0.04, "C5": -0.13, "H6": 0.05, "H7": 0.06, "I8": 0.19}, "work_function_eV": {"the_layer_alone": 5.68, "with_it": 4.91}, "wavenumbers_cm-1": "1006i 66 78 101 120 145 251 298 357 470 714 769 943 1002 1039 1102 1180 1374 1401 1652 2924 2971 2994 3046", "to_the_nearest_spectators_Å": ["H7–F(l) 2.80", "I8–P(l) 3.71", "I8–P(l) 3.75"], "structure_Å": "C1 0.00 0.00 2.26; H2 -0.53 1.02 1.22; H3 0.71 0.77 2.61; H4 0.54 -0.96 2.23; C5 -1.18 -0.07 3.17; H6 -0.98 -0.56 4.14; H7 -1.74 0.87 3.29; I8 -2.73 -1.41 2.21; Ru(s) -0.37 -0.12 -0.06; Ru(s) -4.53 -2.52 -0.11; Ru(s) -1.77 -2.49 -0.08; Ru(s) -3.15 -0.13 -0.10; F(l) -3.27 3.20 3.01; P(l) -6.20 -0.10 2.17; P(l) -3.20 -5.13 2.18"}}, "notes": ["On the clean face, the saddle's mode hardly changes the reacting C–H distance, so it's mainly another motion, such as a turn, a slide or an approach to the slab."], "doubts": ["The barrier to getting through the layer from the gas has no estimate here, and may be what limits this step.", "Some of these results are doubtful; see the notes after them."], "notes_on_the_results": {"doubts": ["In rev-vdW-DF2 2 of 5 starts of CH2CH2I* didn't stay as they were. The lowest of those became C2H4* + I*, 1.64 eV below the given state, which may be short-lived."]}, "run_times": ["a search for a fragment's layers with the learned potential PET-MAD (96 atoms): 1,696 s on 16 vCPUs (AMD EPYC).", "anneals by molecular dynamics, and relaxations with a learned potential, and not DFT (76 atoms): 89 s on one shared H100.", "relaxations with a learned potential, and not DFT (76 atoms): 2 s on one shared H100.", "rev-vdW-DF2 relaxation of a slab in our DFT code, 4 runs (76 atoms): 71 to 138 s each on 16 vCPUs (AMD EPYC).", "rev-vdW-DF2 single point on a slab in our DFT code, with a search for lower electronic states, 4 runs (76 to 84 atoms): 37 to 569 s each on 16 vCPUs (AMD EPYC, Intel Xeon).", "a search for a fragment's poses with the learned potential PET-MAD (72 atoms): 176 s on 16 vCPUs (AMD EPYC).", "a search for a step's saddles with the learned potential PET-MAD, 2 runs (72 to 84 atoms): 587 to 1,105 s each on 16 vCPUs (AMD EPYC).", "a search for a fragment's poses among spectators with the learned potential PET-MAD (84 atoms): 453 s on 16 vCPUs (Intel Xeon).", "rev-vdW-DF2 search for a saddle and its ends in our DFT code, with the learned potential PET-MAD choosing the steps (84 atoms): 5,524 s on 16 vCPUs (Intel Xeon).", "r²SCAN+rVV10 single point on a slab in our DFT code, with a search for lower electronic states, 2 runs (76 to 84 atoms): 176 to 239 s each on 16 vCPUs (AMD EPYC).", "optB88-vdW single point on a slab in our DFT code, with a search for lower electronic states, 2 runs (76 to 84 atoms): 54 to 167 s each on 16 vCPUs (AMD EPYC, Intel Xeon).", "RPBE single point on a slab in our DFT code, with a search for lower electronic states, 2 runs (76 to 84 atoms): 43 to 101 s each on 16 vCPUs (AMD EPYC, Intel Xeon).", "rev-vdW-DF2 force constants of an adsorbate by finite differences in our DFT code, 2 runs (84 atoms): 874 to 1,153 s each on 16 vCPUs (Intel Xeon)."]}